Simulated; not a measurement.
{"property": "adsorption energy", "adsorbate": "AlH3(NMe3)", "adsorbate_name": "trihydrido(trimethylamine)aluminium", "adsorbate_formula": "C3H12AlN", "surface": "bare Rh(111)", "series": ["Adsorption of compounds of Al on bare Rh(111), changing the ligands", "Adsorption of AlH3(NMe3) on the close-packed faces of bare metals, changing the metal"], "definition": "The energy of the slab with one adsorbate, less those of the relaxed clean slab and the free adsorbate, so that a negative one means binding. It has no zero-point, thermal or spin–orbit term.", "method": "Plane-wave PAW DFT, with a dipole correction and Gaussian smearing of 0.2 eV, extrapolated to none. r²SCAN+rVV10 relaxed the slabs at a cutoff of 570 eV with a shifted 2×2 mesh, and their energies are single points with a Γ-centred 3×3 mesh. rev-vdW-DF2 and vdW-DF2 each relaxed the lowest structure and its references again, with no search of its own (so a looser form may be lower in it) and with the slab scaled to its own lattice, at 510 eV (570 for vdW-DF2). The free adsorbate is in a box, at Γ with 0.01 eV of smearing, relaxed from a conformer that the learned potential OrbMol chose. The DFT code's cutoffs are the middle of a smooth edge, and its single points have its search for lower electronic states. The slab's runs have no spin, though r²SCAN+rVV10 would lower the clean one's free energy at this smearing by 0.10 eV by making it magnetic, which is probably an artefact.", "slab": "The slab was cut from the bulk crystal, with 4 atomic layers. The lowest 2 are held at the bulk's places. Its cell has 64 Rh, and one adsorbate on one side, which is 1.01 per nm².", "search": "The learned potential PET-MAD with D3 and another learned potential proposed poses from 240 starts and 48 further moves. DFT took a few steps in 8 trials, and went on to relax 3. The search was for the whole molecule, and didn't look for its reactions, whose products may lie much lower. Starts were put in contact, so a barrier may lie between the gas and a structure here.", "known_errors": "Against 16 measured energies of NH₃ and small organic molecules on Cu, Ag, Au and Pt, r²SCAN+rVV10 failed our check. It missed them by 0.22 eV on average (31% of their mean), always binding too strongly, and changes between like cases by 0.22 eV (42%). The other methods' errors in the energies were 11% in rev-vdW-DF2, 34% in vdW-DF2 and 55% in RPBE (4 cases). None of those adsorbates had Al. Against the RPA on its own structures, on Cu, Ru, Mo and TiN, r²SCAN+rVV10 bound molecules more strongly by 0.42 eV on average (44%, in 38 cases), and atoms and radicals by 0.45 eV (12%, in 17). rev-vdW-DF2 did so by 21% and 13%. In 70 random cases, two searches that were at least as thorough as this one differed by over 0.05 eV in five (by up to 1.2 eV, or about 50%), and in a sixth only one of them found a minimum with the molecule whole. So a lower structure is missed in a few per cent or more. In 25 cases, 1.3 to 2 times the area moved the energy by 0.02 eV on average (1%), and 0.19 at most. On ten metallic faces two more held layers moved CO's and O's energies by 0.06 eV on average (2%), and by 0.13 at most.", "doubts": ["Some of these results are doubtful; see the notes after them."], "adsorption_energy_eV": {"r²SCAN+rVV10": -4.58, "rev-vdW-DF2": null, "vdW-DF2": -2.69}, "why_null": {"rev-vdW-DF2": "It didn't keep this form in that functional. It is split into C3H11AlN (bonded to the surface's Rh) and H (bonded to the surface's Rh). Within the adsorbate 1 Al–H bond opened."}, "agreement": "The 2 functionals agree on the sign. They span 1.89 eV, or 41% of r²SCAN+rVV10's value.", "in_r²SCAN+rVV10": {"geometry": {"about": "A bond here is a distance within 0.4 Å of the sum of two covalent radii, or 0.3 Å with H.", "binding": "Its Al is bonded to 3 Rh of the surface; 3 of its H are each bonded to 1 Rh of the surface.", "bonds_to_the_surface": {"adsorbate Al (which had bonds to 3 H and 1 N) to surface Rh": {"ang": [2.35, 2.35, 2.35], "bond_index_ICOBI": [0.4, 0.4, 0.4]}, "adsorbate H (which had bonds to 1 Al) to surface Rh": {"ang": [1.62, 1.62, 1.62], "bond_index_ICOBI": [0.39, 0.39, 0.39]}}, "height_of_its_lowest_Al_over_the_outermost_Rh_ang": 1.76, "its_most_changed_bonds_free_and_adsorbed_ang": {"Al–H": [[1.603, 1.93], [1.601, 1.927], [1.602, 1.925]], "Al–N": [[2.04, 1.975]]}, "largest_move_in_the_slab_but_for_H_ang": {"Rh": 0.16}, "shortest_distance_to_its_periodic_images_ang": 6.51}, "parts_of_the_energy_eV": {"straining_the_slab": 0.33, "straining_the_adsorbate": 1.54, "joining_the_two_in_those_shapes": -6.45}, "rVV10's_term_within_the_whole_eV": -0.56, "bader_charges_e": {"net_on_the_adsorbate's_atoms": 1.24, "at_its_closest_bonds_before_and_after": {"adsorbate Al (which had bonds to 3 H and 1 N)": [2.32, 2.3], "adsorbate H (which had bonds to 1 Al)": [-0.78, -0.36], "surface Rh": [-0.06, -0.33]}}, "dipole_of_the_free_adsorbate_debye": 5.29, "work_function_clean_and_covered_eV": [5.23, 2.69], "d_band_centre_of_the_clean_site_from_the_fermi_level_eV": {"Rh": -1.91}, "other_relaxed_structures": [{"binding": "Its Al is bonded to 3 Rh of the surface; 3 of its H are each bonded to 1 Rh of the surface.", "closest_bonds": ["adsorbate Al (which had bonds to 3 H and 1 N) to surface Rh, 2.35 Å", "adsorbate Al (which had bonds to 3 H and 1 N) to surface Rh, 2.36 Å"], "energy_from_the_same_zero_eV": -4.49}, {"binding": "It is split into C3H10AlN (bonded to the surface's Rh) and 2 × H (bonded to the surface's Rh). Within the adsorbate 2 Al–H bonds opened.", "energy_from_the_same_zero_eV": -3.96}], "structure": {"about": "In Å, from the slab's nearest atom, with z along the outward normal.", "cell_ang": [[10.714, 0.0, 0.0], [-5.357, 9.279, 0.0], [0.0, 0.0, 27.0]], "adsorbate": ["Al -1.44 0.83 1.67", "H 0.23 -0.13 1.60", "H -1.47 2.76 1.59", "H -3.12 -0.11 1.60", "C -2.65 1.54 4.12", "N -1.44 0.84 3.64", "C -0.22 1.55 4.12", "C -1.43 -0.56 4.13", "H -2.66 2.56 3.74", "H -3.54 1.02 3.75", "H -2.66 1.55 5.22", "H -0.23 2.57 3.74", "H -0.21 1.56 5.21", "H 0.66 1.04 3.74", "H -1.43 -0.57 5.22", "H -2.31 -1.07 3.75", "H -0.54 -1.07 3.75"], "nearest_atoms_of_the_slab": ["Rh 0.00 0.00 0.00", "Rh -1.44 2.48 -0.01", "Rh -2.87 0.01 -0.01", "Rh -2.80 4.72 -0.12", "Rh -5.49 0.06 -0.12", "Rh -0.08 4.72 -0.12", "Rh 2.61 0.06 -0.12", "Rh 1.25 -2.29 -0.12", "Rh -4.13 -2.29 -0.12", "Rh -4.15 2.40 -0.12", "Rh 1.27 2.39 -0.12", "Rh -1.44 -2.29 -0.12"]}}, "as_the_other_functionals_relaxed_it": {"vdW-DF2": {"lattice_longer_by_percent": 4.3, "bond_from_its_Al_to_Rh_ang": 2.43}}, "orbital_levels_from_the_vacuum_eV": {"about": "An empty level within 1.2 eV of the vacuum is left out.", "r²SCAN+rVV10": {"free_adsorbate": {"highest_filled": -6.37}}}, "notes_on_the_results": {"doubts": ["It counts as whole, but has 3 Al–H bonds stretched by over 18%, and so has gone part of the way to a reaction."]}, "runs_below": "They are those on the slab with its adsorbate, and any that ran out of memory. The references' had like inputs, and are left out with their warnings. The first steps were stopped after six on purpose, which the DFT code can call a failure.", "run_times": ["relaxations with a learned potential, and not DFT (81 atoms): 52 s on one shared H100.", "search for poses with the learned potential PET-MAD-S 1.6.0 and D3 (81 atoms): 1,248 s on 16 vCPUs (AMD EPYC).", "r²SCAN+rVV10 first steps from several poses in the DFT code, 2 runs (81 atoms): 1,099 to 1,255 s each on 8 vCPUs (AMD EPYC).", "r²SCAN+rVV10 relaxation, 2 runs (81 atoms): 231 to 470 s each on 8 vCPUs (AMD EPYC).", "r²SCAN+rVV10 single point, 3 runs (81 atoms): 465 to 848 s each on 8 vCPUs (AMD EPYC).", "rev-vdW-DF2 relaxation (81 atoms): 298 s on 8 vCPUs (AMD EPYC).", "rev-vdW-DF2 single point (81 atoms): 166 s on 8 vCPUs (AMD EPYC).", "vdW-DF2 relaxation (81 atoms): 350 s on 8 vCPUs (AMD EPYC).", "vdW-DF2 single point (81 atoms): 130 s on 8 vCPUs (AMD EPYC)."]}